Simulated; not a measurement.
{"material": "amorphous Si₇₀K₃₀ oxide", "family": "silicate glasses and oxynitrides", "design": {"base": "Si", "second": "K", "second_percent": 30, "third": null, "third_percent": 0, "fourth": null, "fourth_percent": 0, "nitrogen": 0}, "nominal_atomic_percent": {"K": 11.76, "O": 60.78, "Si": 27.45}, "method": "One cell of this glass, which learned potentials quenched from the melt and DFT then relaxed. One cell's values scatter about the glass's. Springs kept the hot anions from pairing. So fast a quench leaves more disorder than a real glass has, and the composition may really crystallise or unmix. VASP then calculated the cells in r²SCAN+rVV10 at one k-point, without spin. A cell counts as relaxed if no force is over 0.15 eV/Å. A learned potential proposes how the ions follow a strain or a field, and directions in which it slides are pinned. That can leave one cell's modulus a fifth too high. The moduli are Voigt's averages, an upper bound. Neighbours are counted within 1.32 times the cation's usual distance to its three nearest anions, and their means are over the cations. The mean bond length averages each kind of bond's median. The formation energy is from the elements' crystals and molecules, whose runs had their own cutoff and k-meshes, with no correction. The electrons' responses are plain r²SCAN's. The spectrum is of independent electrons on a finer mesh, with the empty bands raised by HSE06's shift. Tauc's line is fitted where α is 30,000 to 200,000 per cm, and no gap is given where it ends well below the cells' lowest transitions. The index is at 633 nm, from ε∞ in a finite field, with that spectrum's dispersion.", "check_against_measurements": {"summary": "Against measurements on dense films and bulk glasses of oxides and oxynitrides, this method's mean error, and its root-mean-square error in a change, were: density 1% low and 5% (45 cases); Young's modulus 18% low and 21% (29 cases); index 1% high and 3% (34 cases); dielectric constant κ 3% low and 37% (76 cases); Tauc gap 13% low and 23% (31 cases, and 1 with no value). Over amorphous materials of all sorts, they were 1% high and 2% for 50 bond lengths, and 1% high and 13% for 53 coordination numbers. No formation energy or thermal conductivity was compared.", "properties": {"density": {"bar": "met", "least_change_taken_as_resolved": "12%"}, "Young's modulus": {"bar": "missed, with an error in a change of 21% (23% among films), against a bar of 11% and 64% for predicting no change", "least_change_taken_as_resolved": "26%"}, "refractive index": {"bar": "missed, with an error in a change of 4.1% among films, against a bar of 3.5% and 19% for predicting no change", "least_change_taken_as_resolved": "7%"}, "dielectric constant κ": {"bar": "missed, with an error in a change of 37% (45% among films), against a bar of 15% and 90% for predicting no change", "least_change_taken_as_resolved": "57%"}, "Tauc gap": {"bar": "missed, with an error in a change of 23%, against a bar of 9% and 39% for predicting no change", "least_change_taken_as_resolved": "26%"}, "mean bond length": {"bar": "missed, with an error in a change of 2.7% among films, against a bar of 2% and 22% for predicting no change", "least_change_taken_as_resolved": "4%"}, "mean coordination number": {"bar": "missed, with an error in a change of 13% (15% among films), against a bar of 10% and 69% for predicting no change", "least_change_taken_as_resolved": "17%"}}}, "atoms_in_the_cell": {"K": 12, "O": 62, "Si": 28}, "density_g_per_cm3": 2.248, "youngs_modulus_gpa": 31.447, "mean_coordination": 4.75, "mean_bond_length_angstrom": 2.166, "formation_energy_ev_per_atom": -2.838, "static_dielectric_constant": 5.666, "refractive_index": 1.471, "tauc_gap_ev": 6.204, "bulk_modulus_gpa": 22.463, "shear_modulus_gpa": 12.413, "electronic_dielectric_constant": 2.138, "hse06_gap_between_levels_at_gamma_ev": 5.221, "failures": [], "structure_from_the_learned_potential": {"cubic_cell_side_angstrom": 11.893, "positions_angstrom": {"K": [[0.702, 6.688, 0.011], [9.247, 5.375, 9.386], [8.297, 1.515, 10.354], [3.622, 0.88, 9.203], [8.319, 7.269, 5.134], [2.416, 2.861, 1.204], [1.861, 3.729, 7.786], [9.771, 9.897, 0.047], [3.403, 9.729, 1.975], [3.897, 1.655, 4.46], [11.661, 11.1, 2.947], [6.824, 0.014, 1.881]], "O": [[5.536, 4.718, 1.676], [5.269, 9.74, 10.053], [9.719, 11.351, 8.799], [5.717, 5.73, 10.239], [3.068, 9.951, 8.558], [10.105, 7.382, 0.713], [4.817, 11.24, 3.502], [7.849, 9.575, 9.108], [6.005, 4.327, 6.69], [10.063, 9.234, 2.771], [0.183, 1.582, 0.233], [7.319, 3.399, 8.862], [11.643, 6.742, 9.469], [1.803, 2.41, 10.185], [8.527, 5.157, 0.528], [1.935, 10.513, 6.217], [8.801, 10.028, 6.653], [3.744, 7.645, 9.713], [7.708, 0.523, 6.537], [10.295, 8.78, 8.477], [5.491, 6.81, 6.328], [1.287, 11.71, 10.559], [5.349, 9.078, 5.033], [0.28, 0.582, 5.372], [5.586, 1.892, 7.373], [2.478, 3.578, 3.646], [5.897, 5.27, 4.255], [11.66, 6.988, 2.851], [11.486, 4.46, 3.322], [6.22, 11.538, 8.52], [11.009, 1.962, 2.473], [1.377, 5.871, 4.605], [0.957, 8.523, 7.764], [0.782, 10.087, 0.818], [5.774, 9.023, 7.601], [5.867, 7.203, 2.485], [3.489, 5.278, 10.895], [3.619, 5.954, 3.154], [9.631, 0.402, 0.719], [5.156, 3.233, 11.433], [7.441, 7.516, 0.4], [2.365, 1.221, 6.918], [8.89, 6.8, 2.659], [0.309, 11.579, 7.84], [10.405, 1.424, 7.164], [5.291, 11.513, 6.066], [9.691, 0.033, 4.966], [7.29, 2.863, 0.933], [4.763, 7.462, 0.203], [3.347, 8.319, 6.592], [4.929, 2.065, 1.916], [11.225, 1.393, 9.673], [2.833, 9.714, 11.138], [7.301, 10.748, 4.548], [3.631, 4.991, 5.617], [10.612, 6.202, 5.214], [10.385, 2.607, 4.879], [4.63, 3.688, 8.887], [9.854, 2.992, 0.326], [9.039, 3.648, 2.761], [5.976, 9.609, 1.221], [0.345, 9.244, 10.222]], "Si": [[6.045, 8.071, 1.094], [4.784, 4.35, 10.354], [1.325, 0.109, 6.59], [5.207, 5.326, 5.728], [10.597, 1.617, 0.91], [11.697, 5.904, 4.139], [0.725, 1.36, 10.603], [8.39, 11.245, 5.628], [9.205, 9.907, 8.236], [3.715, 9.263, 9.88], [10.922, 0.484, 8.385], [5.626, 10.652, 4.678], [1.23, 10.21, 11.22], [10.294, 7.746, 2.414], [4.445, 6.637, 10.772], [10.677, 1.195, 5.576], [5.672, 3.174, 1.129], [8.658, 3.681, 1.184], [10.5, 3.218, 3.381], [4.944, 8.316, 6.391], [2.256, 9.314, 7.265], [8.649, 6.677, 1.047], [6.197, 0.451, 7.098], [6.025, 3.362, 7.994], [6.289, 9.935, 8.816], [11.787, 8.222, 8.991], [2.696, 5.015, 4.2], [5.207, 5.778, 2.857]]}}, "structure_relaxed_by_dft": {"cubic_cell_side_angstrom": 11.84, "positions_angstrom": {"K": [[0.63, 6.635, 11.718], [9.922, 5.214, 7.764], [8.274, 1.564, 10.348], [3.639, 0.878, 9.272], [8.173, 7.582, 5.004], [2.334, 2.996, 1.224], [2.011, 3.829, 7.884], [9.668, 9.836, 0.016], [3.375, 9.713, 1.98], [3.894, 1.666, 4.491], [11.595, 11.006, 2.977], [6.843, 0.031, 1.895]], "O": [[5.435, 4.697, 1.611], [5.262, 9.648, 10.024], [9.725, 11.264, 8.805], [5.689, 5.705, 10.18], [3.093, 9.932, 8.505], [10.056, 7.345, 0.773], [4.808, 11.19, 3.486], [7.852, 9.499, 9.087], [5.988, 4.246, 6.613], [9.867, 9.231, 2.816], [0.183, 1.533, 0.334], [7.287, 3.249, 8.763], [11.755, 6.648, 9.202], [1.809, 2.397, 10.251], [8.441, 5.105, 0.597], [2.002, 10.582, 6.16], [8.773, 10.013, 6.626], [3.692, 7.586, 9.627], [7.66, 0.56, 6.5], [10.283, 8.695, 8.364], [5.488, 6.745, 6.289], [1.256, 11.628, 10.558], [5.456, 8.987, 4.974], [0.317, 0.686, 5.389], [5.467, 1.834, 7.308], [2.346, 3.531, 3.715], [5.826, 5.198, 4.192], [11.515, 7.062, 3.041], [11.346, 4.522, 3.348], [6.222, 11.462, 8.5], [10.957, 1.965, 2.575], [1.322, 5.859, 4.675], [0.982, 8.564, 7.606], [0.697, 9.923, 0.796], [5.795, 8.948, 7.565], [5.762, 7.167, 2.466], [3.461, 5.223, 10.835], [3.523, 5.877, 3.141], [9.593, 0.351, 0.845], [5.151, 3.175, 11.343], [7.386, 7.482, 0.412], [2.392, 1.319, 6.977], [8.795, 6.763, 2.684], [0.351, 11.564, 7.826], [10.36, 1.444, 7.203], [5.287, 11.373, 6.057], [9.69, 0.082, 4.971], [7.215, 2.811, 0.985], [4.707, 7.449, 0.173], [3.379, 8.345, 6.483], [4.808, 2.056, 1.904], [11.182, 1.384, 9.705], [2.81, 9.643, 11.089], [7.316, 10.726, 4.503], [3.597, 4.967, 5.618], [10.521, 6.115, 5.39], [10.313, 2.683, 4.965], [4.605, 3.675, 8.815], [9.799, 2.942, 0.421], [8.933, 3.598, 2.825], [5.933, 9.584, 1.227], [0.368, 9.152, 10.107]], "Si": [[5.986, 8.044, 1.083], [4.777, 4.316, 10.29], [1.369, 0.205, 6.597], [5.186, 5.267, 5.685], [10.546, 1.582, 1.015], [11.579, 5.91, 4.245], [0.724, 1.338, 10.646], [8.374, 11.241, 5.604], [9.195, 9.842, 8.203], [3.699, 9.205, 9.829], [10.902, 0.486, 8.403], [5.643, 10.583, 4.637], [1.2, 10.107, 11.164], [10.171, 7.75, 2.457], [4.406, 6.596, 10.702], [10.65, 1.251, 5.609], [5.595, 3.135, 1.11], [8.58, 3.636, 1.238], [10.411, 3.238, 3.44], [4.979, 8.267, 6.335], [2.306, 9.349, 7.173], [8.582, 6.629, 1.06], [6.153, 0.42, 7.075], [5.981, 3.284, 7.92], [6.291, 9.856, 8.794], [11.801, 8.171, 8.833], [2.618, 4.974, 4.238], [5.113, 5.732, 2.817]]}}, "run_times": ["melt and quench on the learned potential PET-MAD-S 1.6 (with VASP's single points, to correct its pressure), 6 runs (102 atoms): 4,562 to 8,726 s each on 4 vCPUs (AMD EPYC).", "r²SCAN+rVV10 relaxation in VASP, 6 runs (102 atoms): 651 to 1,297 s each on 16 vCPUs (AMD EPYC, Intel Xeon).", "r²SCAN response to a field in VASP, 4 runs (102 atoms): 1,361 to 2,521 s each on 16 vCPUs (AMD EPYC).", "r²SCAN+rVV10 force constants in VASP, 4 runs (102 atoms): 808 to 869 s each on 16 vCPUs (AMD EPYC).", "r²SCAN+rVV10 elastic constants in VASP, 6 runs (102 atoms): 963 to 1,626 s each on 16 vCPUs (AMD EPYC, Intel Xeon).", "HSE06 levels in VASP, 4 runs (102 atoms): 131 to 212 s each on 16 vCPUs (AMD EPYC, Intel Xeon).", "r²SCAN optical spectrum in VASP, 4 runs (102 atoms): 603 to 1,096 s each on 16 vCPUs (AMD EPYC)."]}